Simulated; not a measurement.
{"formula": "CrNi2Pt", "space_group": "P4/mmm", "property": "magnetic moments under pressure", "method": {"name": "r²SCAN, from cells of slightly less and more volume with the shape and atoms relaxed, at 0 K", "program": "dft", "known_error": "In our tests of r²SCAN on three strongly magnetic metals, the net moment's fall with pressure was within 12% of the measured one in two of them, but three times too small in YFe₂, and in 29 crystals whose d ln m/d ln V was 1 or more, another meta-GGA found no magnetic order in half, and typically differed by a factor of two in the rest."}, "notes": ["The values leave out spin–orbit coupling.", "The remaining notes are on the crystal's structure and ground state.", "r²SCAN puts the magnetic metals Cr, Fe and Co too low in energy beside many of their compounds, so one that has been made can seem unstable, most of all where that element is among its competing phases.", "r²SCAN can give a metal moments that are too large, or that the real one lacks, and can choose the wrong order."], "values": {"log_moment_slope_with_log_volume": 1.71, "hydrostatic_bulk_modulus_GPa": 200}, "structure": {"cell": {"a": 3.696, "c": 3.626}, "sites": [["Cr", "1a", 0, 0, 0], ["Ni", "2e", 0, 0.5, 0.5], ["Pt", "1c", 0.5, 0.5, 0]], "relaxed_in": "r²SCAN", "starting_structure": "a calculated one from the Open Quantum Materials Database"}, "ground_state": {"method": "r²SCAN", "program": "dft", "energy_above_hull_meV_per_atom": 79, "magnetic_order": "ferrimagnetic"}, "notes_on_the_results": {"notes": ["With 2% less and more volume (steps of 0.02 in ln V), and the shape and atoms relaxed, in the same magnetic order, the pressure changes by +4.19 and −3.80 GPa, which is a bulk modulus of 200 GPa. Each 1% of volume changes a by 0.32% and c by 0.36%.", "The integral of the spin density's size, which is 1.01 μB per atom, changes by −3.55% when squeezed and by +3.29% when stretched, so d ln m/d ln V is 1.71. The net moment changes by +0.007 and +0.002 μB per formula unit."]}, "run_times": {"this_property": ["r²SCAN relaxation in a fixed cell, 7 runs (4 atoms, 4,056 k-points, spin-polarised, 1 step): 10 to 18 s each on 16 vCPUs, summing to 1.8 min."]}}